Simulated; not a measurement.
{"formula": "CrO2", "space_group": "C2/m", "property": "relaxed structure and formation energy", "method": {"name": "r²SCAN+U (U = 1 eV on Cr)", "program": "dft", "known_error": "On oxides and halides with a U in our tests, it missed measured formation enthalpies by 0.03 eV per atom and volumes by 1% on average. Its competing phases and elements may have used any of our builds. Put on one zero, their energies agreed within 0.13 meV per atom in nine of ten, but about one magnetic run in fifty ended in another state."}, "notes": ["The hull is built from a list of measured and predicted phases of these elements, in the same method. Most of those were relaxed by a learned potential and then loosely by DFT, which in a few left the potential's cell as it was.", "The energies of the metals with a U, and of O₂, F₂ and Cl₂, each have a shift that is fitted to measured formation enthalpies.", "The states at the Fermi level are averaged over about 0.1 eV.", "A label such as Cr1 counts that element's sites, in the structure's order.", "The formation energy is relative to Cr's fitted energy and O₂'s fitted energy.", "r²SCAN+U can choose the wrong magnetic order, or give one to a crystal that really has none."], "caution": "Some of these results are doubtful; see the notes after them.", "structure": {"cell": {"a": 13.63, "b": 2.934, "c": 4.506, "beta": 89.96}, "sites": [["Cr", "2a", 0, 0, 0], ["Cr", "4i", 0.3431, 0, 0.5032], ["O", "4i", 0.0999, 0, 0.7068], ["O", "4i", 0.2231, 0, 0.3009], ["O", "4i", 0.4385, 0, 0.7973]], "relaxed_in": "r²SCAN+U (U = 1 eV on Cr)", "before_relaxation": {"source": "a calculated one from the Open Quantum Materials Database", "space_group": "C2/m", "cell": {"a": 13.875, "b": 2.947, "c": 4.397, "beta": 90.55}, "sites": [["Cr", "2a", 0, 0, 0], ["Cr", "4i", 0.3413, 0, 0.4933], ["O", "4i", 0.1051, 0, 0.7287], ["O", "4i", 0.2204, 0, 0.2908], ["O", "4i", 0.4426, 0, 0.778]]}}, "values": {"formation_energy_eV_per_atom": -2.024, "energy_above_hull_meV_per_atom": 54, "band_gap_eV": 0.0, "states_at_fermi_level_per_eV_per_atom": 0.17, "unenhanced_sommerfeld_coefficient_mJ_per_K2_per_mol_of_atoms": 0.41, "density_g_per_cm3": 4.64, "volume_Å3_per_atom": 10.01, "magnetic_order": "ferromagnetic", "kind_of_order_is_decided_in_this_method": true, "net_moment_μB_per_formula_unit": 2.0, "dimensions_of_bonding": 3, "is_polar": false, "nearest_neighbours_Å": {"Cr–O": 1.86}, "neighbours": {"Cr1": "6 O (2 at 1.90 and 4 at 1.92 Å) [CrO₆ octahedron, angles 80 to 100°]", "Cr2": "6 O at 1.86 to 1.93 Å [CrO₆ octahedron, angles 79 to 100°]", "O1": "3 Cr (1 at 1.90 and 2 at 1.91 Å)", "O2": "3 Cr (1 at 1.87 and 2 at 1.93 Å)", "O3": "3 Cr (1 at 1.86 and 2 at 1.92 Å)"}, "shortest_distances_of_other_pairs_Å": {"Cr–Cr": 2.93}, "lowest_mixture_of_other_formulas": [{"formula": "Cr7O13", "space_group": "P-1", "share_of_atoms": 0.702, "formation_energy_eV_per_atom": -2.141, "structure_is_by_analogy": true}, {"formula": "Cr5O12", "space_group": "Pbcn", "share_of_atoms": 0.298, "formation_energy_eV_per_atom": -1.84, "structure_is_from": "the Materials Project"}], "energy_above_that_mixture_meV_per_atom": 28}, "measured": ["Measured on CrO2 (P42/mnm): Sommerfeld coefficient 0.833 mJ/(K²·mol of atoms) (fit including T^3/2 magnon term, specific heat).", "Measured on CrO2 (rutile, P42/mnm): density 4.89 g/cm³ (X-ray density).", "Measured on CrO2 (rutile, P42/mnm): density 4.83 g/cm³.", "Measured on CrO2 (P42/mnm): density 4.9 g/cm³.", "Measured on CrO2 (P42/mnm): formation enthalpy -2.01 eV/atom (298 K).", "Measured on CrO2 (TiO2 type): formation enthalpy -598 kJ/mol, or -2.07 eV/atom.", "Measured on CrO2 (P42/mnm): formation enthalpy -599 kJ/mol (298 K, thermochemical tables).", "Measured on CrO2 (P42/mnm): saturation moment per atom 0.677 μB.", "Measured on CrO2 (P42/mnm): saturation moment per atom 0.67 μB (approximate).", "Measured on CrO2 (P42/mnm): saturation moment per atom 0.677 μB (0 K).", "Measured on CrO2 (P42/mnm): volume 9.50 Å³/atom (diffraction)."], "notes_on_the_results": {"notes": ["DFT reaches this structure both by itself and after a learned potential has taken the relaxation's first steps. No distortion of lower symmetry was looked for, except any that an order of spins or orbitals brings, so the crystal may be unstable against one.", "Through its 6 O, Cr1 shares edges with 2 Cr, and corners with 8 Cr (Cr–O–Cr 130°). Through its 6 O, Cr2 shares edges with 4 Cr, and corners with 4 Cr (Cr–O–Cr 130°).", "The crystal lies 54 meV per atom above another structure of this formula, one from the Materials Project in space group P4_2/mnm. That structure has a formation energy of −2.077 eV per atom and 9.5 Å³ per atom, and is listed with 6 atoms in its primitive cell. On its own mesh of k-points, that structure's gap is zero in r²SCAN+U (a full calculation may find another magnetic order, and a gap that differs by about 1 eV).", "Occupations of the d shells' natural orbitals, out of 1 for each spin, with U = 1 eV on Cr: Cr1, majority 0.97, 0.87, 0.69, 0.41, 0.37 and minority 0.29, 0.28, 0.13, 0.12, 0.09; Cr2, majority 0.96, 0.87, 0.58, 0.42, 0.39 and minority 0.31, 0.30, 0.15, 0.13, 0.11.", "The electrons with a U may settle in several states, and this is the lowest that a search found in this cell.", "Its electrons could fill whole bands, but these overlap the next by at least 0.74 eV.", "The crystal comes out as a metal with its U, which suits insulators: a U favours moments, and an order of charges or orbitals that would open a gap can be missed."]}, "run_times": {"relaxation_and_ground_state": ["The learned potential PET-OMat, first guess at the structure, which DFT may not use (9 atoms): 8 s on 4 vCPUs (AMD EPYC).", "r²SCAN+U single point, 24 runs (9 atoms): from 7 s (135 k-points, spin-polarised) to 53 s (120 k-points, spin-polarised) on 4 vCPUs, summing to 8.1 min.", "r²SCAN+U single point, 16 runs (spin-polarised): from 6 s (18 atoms, 144 k-points, light settings) to 42 s (36 atoms, 96 k-points, light settings) on 16 vCPUs, summing to 3.9 min.", "r²SCAN+U search for the lowest filling of the orbitals, 3 runs (9 atoms, 35 k-points, spin-polarised, light settings): 8 to 11 s each on 4 vCPUs (Intel Xeon), summing to 29 s.", "r²SCAN+U relaxation, 4 runs (spin-polarised): from 6 s (9 atoms, 162 k-points, 6 steps) to 46 s (36 atoms, 108 k-points, 7 steps) on 16 vCPUs, summing to 89 s.", "r²SCAN+U single point with band energies, 3 runs (9 atoms, 972 k-points, spin-polarised): from 8 s (bands at 33 k-points) to 34 s (bands at 626 k-points) on 16 vCPUs, summing to 50 s.", "Together these used 2.2 vCPU-hours."]}}